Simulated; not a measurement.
{"formula": "MgCO3", "space_group": "R-3c", "property": "the electronic and static permittivities, Born charges and optical vibrations at Γ", "method": {"name": "the dielectric response, starting from the crystal as relaxed in HSE06", "program": "our DFT code", "run_in": "HSE06", "as_run": ["Our DFT code calculated the response to a field and the vibrations at Γ by perturbation theory in HSE06, for the relaxed crystal."], "by_quantity": ["birefringence: HSE06, of the electrons alone, at long wavelengths; in size", "refractive index: HSE06, of the electrons alone, at long wavelengths"], "in_general": "Perturbation theory gives the electronic permittivity and, except in most magnets, the Born charges. Where it can't take the ground state's functional, another stands in. Harmonic vibrations give the ions' part. Against measurements, r²SCAN's electronic permittivity was typically 5% off (HSE06's 2%), at worst 31% high or 66% low, and the top frequency 3%. Across 120 crystals, r²SCAN's static permittivity was typically 4% off below 20, and 21% above. Our DFT code gives the electrons' response and force constants. A repeat uses VASP. Our own scripts take slopes where runs give only forces or Berry phases, impose symmetry and sum rules, find the modes, and apply Gonze and Lee's formulas."}, "notes": ["Our DFT code calculated the response to a field and the vibrations at Γ by perturbation theory in HSE06, for the relaxed crystal."], "structure": {"cell": {"a": 4.634, "c": 15.067}, "sites": [["Mg", "6b", 0, 0, 0], ["C", "6a", 0, 0, 0.25], ["O", "18e", 0.2759, 0, 0.25]], "relaxed_in": "HSE06", "starting_structure": "a measured one from the Crystallography Open Database"}, "values": {"electronic_permittivity": 2.61, "static_permittivity": 6.7, "refractive_index": 1.616, "birefringence": 0.171, "lowest_optical_vibration_at_Γ_in_cm⁻¹": 210, "highest_vibration_at_Γ_without_the_longitudinal_shift_in_cm⁻¹": 1497, "highest_vibration_at_Γ_with_the_longitudinal_shift_in_cm⁻¹": 1648}, "notes_on_the_results": {"notes": ["Electronic permittivity ε∞, with the ions held: 2.79 in the plane of a and b and 2.25 along c, with a mean of 2.61. Well below the gap and above the vibrations, the mean gives a refractive index of 1.616, and the birefringence is 0.171, with the lower index for a field along c.", "Born charges in e, as means over directions: Mg +2.23, C +2.27 (principal values +0.57, +3.12 and +3.12), O −1.50 (principal values −2.42, −1.24 and −0.84).", "Static permittivity, with the ions free and the cell held: 7.24 in the plane of a and b and 5.69 along c, with a mean of 6.73. Of the 4.12 that the ions add to the mean, 1.75 comes from the vibration at 350 cm⁻¹ (kinetic energy 58% Mg and 38% O), 0.74 from that at 235 cm⁻¹ (61% O and 37% Mg) and 0.55 from that at 231 cm⁻¹ (84% O and 16% Mg). The polar vibrations' mean frequency, weighted by what each adds and taken over inverse squares, is 307 cm⁻¹.", "Optical vibrations at Γ, without the longitudinal shift, run from 210 to 1497 cm⁻¹, and number 27. The lowest one's kinetic energy is 82% O and 18% C, and the highest one's 75% C and 25% O. With the field that a long polar wave brings, the highest frequency in any direction is 1648 cm⁻¹."]}, "run_times": {"this_calculation": ["Our DFT code, HSE06 DFPT Γ-point phonons with their ground state (10 atoms, 108 k-points): 11 min on 16 vCPUs (Intel Xeon).", "Our DFT code, HSE06 single point (10 atoms, 25 k-points): 11 s on 16 vCPUs (AMD EPYC).", "Our DFT code, HSE06 DFPT permittivity and Born charges with their ground state (10 atoms, 25 k-points, 72-point k-mesh for the field's response in a reduced basis, 3×3×3 k-mesh for the exact exchange in that response): 8.5 min on 16 vCPUs (Intel Xeon).", "Together these used 5.3 vCPU-hours."]}}